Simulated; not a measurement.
{"property": "hyperfine couplings of a paramagnetic defect, as ESR and ENDOR would see them", "host": "monoclinic HfO₂", "formula": "HfO2", "defect": "Sr on a site of Hf next to an interstitial H", "symbol": "Sr_Hf–H_i", "charge": 0, "spin_S": "1/2", "method": "Every coupling is calculated by DFT, and not measured, in the plane-wave PAW program VASP 6.6.1 (a patched build), with the tensors as in Szász, Hornos, Marsman and Gali (Phys. Rev. B 88, 075202). Each is under its method's name: the screened hybrid HSE06; DD-PBE0, an unscreened hybrid with a share of 1/ε∞ = 0.22 of exact exchange (with ε∞ from r²SCAN in our DFT code); the meta-GGA r²SCAN; or the GGA PBEsol. With less exact exchange a trapped carrier tends to spread further. The cell has 144 sites, on r²SCAN's lattice from our DFT code, with the Γ point alone, a cutoff of 400 eV and the PAW files H, Hf_sv, O and Sr_sv_GW. The starting structure and the spin came from an earlier search over sites, shapes and spins, in r²SCAN and HSE06 in our DFT code. HSE06 relaxed it at that spin, aiming at forces under 0.05 eV/Å. Each method was then made self-consistent at that one structure and spin, from HSE06's orbitals. The contact term includes VASP's perturbative term for the core's polarisation at O, which VASP finds with a GGA's potential in every method. It leaves out the frozen core's polarisation at Hf and Sr. No quadrupole coupling is given for Hf, as the field gradient there depends too much on the PAW file or on spin–orbit coupling. The calculation is scalar-relativistic, with no spin–orbit coupling, and so has no g shift and no orbital term. It has no vibrations either. Nuclear spins, moments and abundances are from EasySpin's table, after Stone (IAEA INDC(NDS)-0658 and 0650).", "lab_check": "For nuclei other than transition-metal guests' own, the method passed its check against 73 measured couplings of 45 centres: HSE06's median error in a coupling's size was 7%, with 65 within 30%. DD-PBE0's was 7%, r²SCAN's 10% and PBEsol's 19%. HSE06's median error in 16 measured quadrupole couplings' sizes was 8%, and 58 of 71 centres had the point group of their source's model. Signs weren't checked, and many of the measured values were read from abstracts or from others' tables. Another 8 measured centres have no finished calculation.", "known_error": "In tests in HSE06 on a few centres, the largest coupling of the atom with the most spin changed by up to 7% in a cell twice as large (5 centres, in SiC, AlN, Si₃N₄ and HfO₂), by up to 3% with a higher cutoff and finer grids (9 centres), and by under 1% when relaxed further (10). In the first two of those tests, weaker couplings changed by up to 11% and 6%. All of those were at the Γ point. For five more centres in smaller cells of InGaZnO₄, In₂O₃ and ZnO, three of them at a mean-value point, the higher cutoff and finer grids changed none by over 4%. In narrower gaps the spin reaches further, and the errors are larger: for Se⁺ in Si, in PBEsol, 512 sites on a mesh changed the nearest Si's coupling by about 20%, and a weaker one by over a factor of two. Each PAW file was tested on a few small radicals or free ions, against all-electron X2C in PySCF in the same functional, with the coupling's operator by our own code. Each isotope below has VASP's error in a for the worst test with s-like spin, and for the worst with pure p or d spin, whose a comes from polarisation alone, where there was such a test. Those errors are percentages of the all-electron HSE06 value, and a positive one lies on the side away from zero. With p or d spin, much of r²SCAN's and PBEsol's difference from HSE06 in a is this error in the core's treatment, so b and the atoms' spins compare the functionals more fairly. The field gradients weren't tested in that way. Quadrupole couplings of B, Zn, Ga, Ge and In may be somewhat off. Searching 61 defects again, with three times the random moves, found a lower state at 7 of their 183 stable charges (4%).", "definitions": "Couplings are for H = S·A·I, with the state's whole spin S, and include the sign of the isotope's magnetic moment. The isotropic part a is the contact term. The axial part b is half of the dipolar principal value of largest size, so an axial tensor has a + 2b along its axis and a − b across it. At g = 2, 28.0 MHz splits a line by 1 mT. Vzz is the electric field gradient's principal value of largest size, and η is |Vxx − Vyy|/|Vzz|. In the methods other than HSE06, b and Vzz are from the principal values whose axes lie nearest to HSE06's. An atom's spin is the net spin, in electrons, of all the space that is nearer to it than to any other atom, so a vacancy's is shared among its neighbours. The parts by angular momentum are those within its PAW sphere, which misses much of a diffuse orbital and can take in some of a neighbour's. Places are in Å from the defect's middle. They and the axes are in the Cartesian frame of the primitive cell below. A small v is a vacancy.", "notes": ["In the search this charge was never the lowest, at any Fermi level in the gap, so it would be seen only out of equilibrium, as after light or irradiation."], "structure_in_HSE06": {"in_words": "One Sr lies on a 7-fold site of Hf, with 7 O at 2.30 to 2.49 Å and 1 H at 2.75 Å. One H lies between the sites, with 1 O at 0.97 Å. Those two atoms are 2.75 Å apart.", "atoms_as_element_x_y_z_spin": ["Sr -0.32 1.34 0.04 0.02", "H 0.32 -1.34 -0.04 0.00", "O 0.75 -0.65 -0.57 0.00", "O 1.34 -2.95 0.34 0.00", "O -1.04 -2.57 -1.35 0.00", "O -1.20 2.80 -1.52 0.00", "Hf 2.65 -1.52 -0.38 0.00", "O 1.85 2.20 0.41 0.56", "O -1.64 2.86 1.32 0.00", "O 0.41 0.48 2.16 0.00", "O -1.43 -2.48 1.25 0.00", "O -2.07 -0.03 1.15 0.00", "O -1.56 0.03 -1.69 0.00", "Hf 0.01 -1.05 -2.61 0.00", "O 1.81 -2.09 -2.29 0.00", "Hf -0.41 -4.04 0.08 0.00", "Hf -2.61 -1.39 -0.37 0.00", "O 3.67 2.66 1.29 0.41"]}, "spin_on_all_atoms_by_element": {"HSE06": {"H": 0.0, "Hf": -0.03, "O": 1.01, "Sr": 0.02}, "DD-PBE0": {"H": 0.0, "Hf": -0.03, "O": 1.01, "Sr": 0.02}, "r²SCAN": {"H": 0.0, "Hf": -0.02, "O": 1.01, "Sr": 0.02}, "PBEsol": {"H": 0.0, "Hf": -0.01, "O": 0.99, "Sr": 0.02}}, "isotopes": {"⁸⁷Sr": {"I": "9/2", "γ/2π_MHz/T": -1.851, "Q_barn": 0.305, "natural_abundance_percent": 7.0, "tests_on_radicals": {"with s-like spin": {"all_electron_a_in_HSE06_MHz": -405, "VASP's_error_percent": {"HSE06": -2, "r²SCAN": 24, "PBEsol": -1}}, "VASP's_error_in_b_in_HSE06_percent": 8}}, "¹H": {"I": "1/2", "γ/2π_MHz/T": 42.577, "natural_abundance_percent": 99.9885, "tests_on_radicals": {"with s-like spin": {"all_electron_a_in_HSE06_MHz": 1440, "VASP's_error_percent": {"HSE06": 0, "r²SCAN": 1, "PBEsol": 0}}}}, "¹⁷O": {"I": "5/2", "γ/2π_MHz/T": -5.774, "Q_barn": -0.0256, "natural_abundance_percent": 0.038, "tests_on_radicals": {"with s-like spin": {"all_electron_a_in_HSE06_MHz": -275, "VASP's_error_percent": {"HSE06": 3, "r²SCAN": 15, "PBEsol": 6}}, "with pure p spin": {"all_electron_a_in_HSE06_MHz": -58.8, "VASP's_error_percent": {"HSE06": 5, "r²SCAN": 69, "PBEsol": 19}}, "VASP's_error_in_b_in_HSE06_percent": 2}}, "¹⁷⁷Hf": {"I": "7/2", "γ/2π_MHz/T": 1.728, "Q_barn": 3.37, "natural_abundance_percent": 18.6, "tests_on_radicals": {"with pure d spin": "none", "with s-like spin": {"all_electron_a_in_HSE06_MHz": 511, "VASP's_error_percent": {"HSE06": 10, "r²SCAN": 10, "PBEsol": 12}}, "VASP's_error_in_b_in_HSE06_percent": -7}}}, "about_the_shells": "No symmetry was imposed on the runs. The approximate point group has those of the crystal's operations that keep the nearby atoms within 0.07 Å (0.2 Å in a flexible network, if its bonds match), and the main spins and their couplings within 15%, in HSE06 or on a mesh if one was run. Spins and tensors are averaged over it, since the supercell and its k-point often have less symmetry than the defect. Where they split like nuclei by more than that, the group found is too low. A shell is the nuclei of one element that lie about as far from the defect's middle and whose principal values match within about 5% of the largest, by symmetry or by chance. Its values are their mean, and its place, neighbours and axis are those of one of them. Only the defect's own atoms, those with the most spin and the most strongly coupled are given, and none that lies nearly as close to the defect's image in the next cell. The values are for one frozen structure, whose spin can be gathered on fewer atoms than ESR finds. A real centre that hops or tunnels between like distortions shows their average, and one on another of the host's sites may differ.", "approximate_point_group": "C1", "shells": [{"nucleus": "⁸⁷Sr", "count": 1, "role": "the defect's own", "place_Å": "-0.32 1.34 0.04", "from_the_nearest_atom_with_the_most_spin_Å": 2.36, "neighbours": "7 O at 2.30 to 2.49 Å and 1 H at 2.75 Å", "spin_on_each_atom": {"HSE06": 0.018, "DD-PBE0": 0.018, "r²SCAN": 0.018, "PBEsol": 0.019}, "spin_in_its_sphere_in_HSE06": {"s": 0.008, "p": 0.01, "d": 0.01, "f": 0.002}, "isotropic_a_MHz": {"HSE06": -18.0, "DD-PBE0": -18.0, "r²SCAN": -23.4, "PBEsol": -14.7}, "axial_b_MHz": {"HSE06": -5.63, "DD-PBE0": -5.65, "r²SCAN": -5.89, "PBEsol": -6.04}, "principal_values_in_HSE06_MHz": [-29.3, -12.4, -12.4], "axis_of_b_in_HSE06": "0.89 0.44 0.09", "quadrupole_coupling_eQVzz/h_MHz": {"HSE06": -78.6, "DD-PBE0": -78.6, "r²SCAN": -80.3, "PBEsol": -76.2}, "η_in_HSE06": 0.94}, {"nucleus": "¹H", "count": 1, "role": "the defect's own", "place_Å": "0.32 -1.34 -0.04", "from_the_nearest_atom_with_the_most_spin_Å": 3.88, "neighbours": "1 O at 0.97 Å, 1 Hf at 2.36 Å and 1 Sr at 2.75 Å", "spin_on_each_atom": {"HSE06": 0.0, "DD-PBE0": 0.0, "r²SCAN": 0.0, "PBEsol": 0.0}, "isotropic_a_MHz": {"HSE06": -0.01, "DD-PBE0": 0.0, "r²SCAN": -0.02, "PBEsol": 0.01}, "axial_b_MHz": {"HSE06": 0.99, "DD-PBE0": 0.98, "r²SCAN": 0.95, "PBEsol": 0.88}, "principal_values_in_HSE06_MHz": [1.98, -1.07, -0.93], "axis_of_b_in_HSE06": "0.37 0.92 0.16"}, {"nucleus": "¹⁷O", "count": 1, "role": "the one with the most spin in HSE06", "place_Å": "1.85 2.20 0.41", "neighbours": "2 Hf at 2.03 to 2.10 Å, 1 O at 2.08 Å and 1 Sr at 2.36 Å", "spin_on_each_atom": {"HSE06": 0.557, "DD-PBE0": 0.551, "r²SCAN": 0.529, "PBEsol": 0.48}, "spin_in_its_sphere_in_HSE06": {"s": 0.011, "p": 0.479}, "isotropic_a_MHz": {"HSE06": -55.5, "DD-PBE0": -52.4, "r²SCAN": -83.0, "PBEsol": -36.8}, "core's_part_of_a_in_HSE06_MHz": 78.0, "axial_b_MHz": {"HSE06": -90.8, "DD-PBE0": -89.9, "r²SCAN": -86.6, "PBEsol": -75.9}, "principal_values_in_HSE06_MHz": [-237, 36.2, 34.5], "axis_of_b_in_HSE06": "0.90 0.19 0.39", "quadrupole_coupling_eQVzz/h_MHz": {"HSE06": -9.13, "DD-PBE0": -8.99, "r²SCAN": -8.33, "PBEsol": -7.17}, "η_in_HSE06": 0.28}, {"nucleus": "¹⁷O", "count": 1, "place_Å": "3.67 2.66 1.29", "from_the_nearest_atom_with_the_most_spin_Å": 2.08, "neighbours": "1 O at 2.08 Å and 4 Hf at 2.18 to 2.44 Å", "spin_on_each_atom": {"HSE06": 0.409, "DD-PBE0": 0.409, "r²SCAN": 0.401, "PBEsol": 0.386}, "spin_in_its_sphere_in_HSE06": {"s": 0.013, "p": 0.351}, "isotropic_a_MHz": {"HSE06": -81.6, "DD-PBE0": -78.8, "r²SCAN": -98.8, "PBEsol": -60.3}, "core's_part_of_a_in_HSE06_MHz": 57.2, "axial_b_MHz": {"HSE06": -67.0, "DD-PBE0": -66.9, "r²SCAN": -65.7, "PBEsol": -60.8}, "principal_values_in_HSE06_MHz": [-216, -15.1, -14.1], "axis_of_b_in_HSE06": "0.89 0.09 0.44", "quadrupole_coupling_eQVzz/h_MHz": {"HSE06": -6.32, "DD-PBE0": -6.32, "r²SCAN": -6.1, "PBEsol": -5.64}, "η_in_HSE06": 0.05}, {"nucleus": "¹⁷⁷Hf", "count": 1, "place_Å": "2.55 3.89 -0.48", "from_the_nearest_atom_with_the_most_spin_Å": 2.03, "neighbours": "7 O at 2.02 to 2.44 Å", "spin_on_each_atom": {"HSE06": -0.015, "DD-PBE0": -0.015, "r²SCAN": -0.014, "PBEsol": -0.01}, "spin_in_its_sphere_in_HSE06": {"s": -0.001, "p": -0.001, "d": -0.015}, "isotropic_a_MHz": {"HSE06": -24.3, "DD-PBE0": -23.4, "r²SCAN": -21.3, "PBEsol": -16.8}, "axial_b_MHz": {"HSE06": -0.92, "DD-PBE0": -0.9, "r²SCAN": -0.82, "PBEsol": -0.71}, "principal_values_in_HSE06_MHz": [-26.1, -23.8, -22.9], "axis_of_b_in_HSE06": "0.32 -0.48 0.82"}, {"nucleus": "¹⁷⁷Hf", "count": 1, "place_Å": "2.07 1.53 2.38", "from_the_nearest_atom_with_the_most_spin_Å": 2.1, "neighbours": "7 O at 1.97 to 2.32 Å", "spin_on_each_atom": {"HSE06": -0.013, "DD-PBE0": -0.012, "r²SCAN": -0.011, "PBEsol": -0.009}, "spin_in_its_sphere_in_HSE06": {"s": -0.001, "d": -0.012}, "isotropic_a_MHz": {"HSE06": -23.3, "DD-PBE0": -22.4, "r²SCAN": -20.0, "PBEsol": -15.5}, "axial_b_MHz": {"HSE06": -1.06, "DD-PBE0": -1.05, "r²SCAN": -1.05, "PBEsol": -1.02}, "principal_values_in_HSE06_MHz": [-25.4, -23.2, -21.3]}, {"nucleus": "¹⁷⁷Hf", "count": 1, "place_Å": "4.29 4.21 2.70", "from_the_nearest_atom_with_the_most_spin_Å": 3.91, "neighbours": "7 O at 2.03 to 2.28 Å", "spin_on_each_atom": {"HSE06": 0.006, "DD-PBE0": 0.007, "r²SCAN": 0.006, "PBEsol": 0.008}, "spin_in_its_sphere_in_HSE06": {"p": 0.002, "d": 0.004}, "isotropic_a_MHz": {"HSE06": 8.33, "DD-PBE0": 8.38, "r²SCAN": 6.0, "PBEsol": 4.66}, "axial_b_MHz": {"HSE06": 3.39, "DD-PBE0": 3.45, "r²SCAN": 3.53, "PBEsol": 3.91}, "principal_values_in_HSE06_MHz": [15.1, 4.99, 4.88], "axis_of_b_in_HSE06": "0.06 0.67 0.74"}, {"nucleus": "¹⁷⁷Hf", "count": 1, "place_Å": "4.70 1.14 0.06", "from_the_nearest_atom_with_the_most_spin_Å": 3.06, "neighbours": "7 O at 2.04 to 2.23 Å", "spin_on_each_atom": {"HSE06": -0.004, "DD-PBE0": -0.004, "r²SCAN": -0.004, "PBEsol": -0.003}, "spin_in_its_sphere_in_HSE06": {"d": -0.003}, "isotropic_a_MHz": {"HSE06": -6.93, "DD-PBE0": -6.8, "r²SCAN": -7.45, "PBEsol": -6.82}, "axial_b_MHz": {"HSE06": -0.31, "DD-PBE0": -0.3, "r²SCAN": -0.35, "PBEsol": -0.26}, "principal_values_in_HSE06_MHz": [-7.55, -6.67, -6.56], "axis_of_b_in_HSE06": "-0.55 0.68 0.48"}], "agreement_between_methods": {"about": "Each is against HSE06. The overlap is 1 − Σ|s − s′|/Σ(|s| + |s′|) over all atoms, and is 1 where their spins are the same. The counts and the mean are over the shells above that have a principal value of 5 MHz or more in HSE06, and the mean is of the changes' sizes, in the principal value whose axis lies nearest to that of HSE06's largest. DD-PBE0 has nearly HSE06's share of exact exchange in this host, so their agreement is little test.", "DD-PBE0": {"overlap_of_the_atoms'_spins": 0.99, "shells_with_the_same_sign_of_a": "7 of 7", "same_strongest_shell": true, "mean_change_in_the_largest_principal_value_percent": 2}, "r²SCAN": {"overlap_of_the_atoms'_spins": 0.97, "shells_with_the_same_sign_of_a": "7 of 7", "same_strongest_shell": true, "mean_change_in_the_largest_principal_value_percent": 12}, "PBEsol": {"overlap_of_the_atoms'_spins": 0.91, "shells_with_the_same_sign_of_a": "7 of 7", "same_strongest_shell": true, "mean_change_in_the_largest_principal_value_percent": 18}}, "host_crystal": {"space_group": "P2_1/c", "primitive_cell_Å": ["5.1136 0.0000 -0.0068", "0.0000 5.1816 0.0000", "-0.8647 0.0000 5.2237"], "supercell_matrix": [[-1, 2, -1], [1, 2, 1], [2, -1, -1]], "nearest_image_Å": 12.4}, "run_times": ["a rough start in PBEsol or PBEsol+U, an HSE06 relaxation, and the couplings in HSE06 and then in the three other methods, in VASP (145 atoms): 8,626 s on 16 vCPUs (Intel Xeon)."]}